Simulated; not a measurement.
{"formula": "UPoO", "space_group": "P4/nmm", "property": "relaxed structure and formation energy", "method": {"name": "r²SCAN+rVV10", "program": "dft", "known_error": "On compounds of Pa to Cm in our tests, with or without rVV10, it missed over 50 measured formation enthalpies by 0.07 to 0.08 eV per atom and 147 volumes by 2.2% on average."}, "notes": ["One compound that might be among its lowest competing phases, U₁₁Po₂₀ (structure by analogy, space group P4, with 31 atoms in its primitive cell), went uncalculated, so the energy above the hull may be too low.", "DFT took every step of the relaxation. No distortion of lower symmetry was looked for, except any that an order of spins or orbitals brings, so the crystal may be unstable against one.", "The values with spin–orbit coupling rest on a further run, with no atom moved and the spins started along c. All the others leave it out. With Pa to Cm we haven't tested the coupling's effect on the formation energy against measurement, and it can differ much between functionals and between programs.", "The hull is built from a list of measured and predicted phases of these elements, in the same method. Most of those were relaxed by a learned potential and then loosely by DFT, which in a few left the potential's cell as it was.", "In our tests the cohesive energies of Th to Cm missed by up to 1 eV per atom.", "Without spin–orbit coupling, which lowers free atoms of Tl, Pb, Bi and Po, the cohesive energy is too high.", "The density takes Po's mass number as 209.", "The states at the Fermi level are averaged over about 0.1 eV.", "Our list of phases has no other structure of this formula, so none was compared.", "Nearly all the compounds of Po from which the hull is built are copies of like elements' compounds, so a missing competing phase is likelier than usual.", "A partly filled 5f shell has several states in r²SCAN, and a calculation can end in one that is up to 0.1 eV per atom above the lowest, with another gap and another ranking of the magnetic orders. In our tests, r²SCAN's volumes for metals with moments on uranium ran from 4% too small to 7% too large.", "The moments on uranium are the spins alone, without the orbital moment, which opposes the spin and is usually as large or larger. The real moments on uranium, and their order, may be quite different, and in many such metals they vanish.", "Without a U, r²SCAN+rVV10 can turn an insulating oxide or halide with moments into a metal.", "r²SCAN+rVV10 can give a metal moments that are too large, or that the real one lacks, and can choose the wrong order."], "caution": "Some of these results are doubtful; see the notes after them.", "values": {"formation_energy_eV_per_atom": -2.245, "energy_above_hull_meV_per_atom": 0, "cohesive_energy_eV_per_atom": 6.01, "band_gap_eV": 0.0, "states_at_fermi_level_per_eV_per_atom": 0.21, "unenhanced_sommerfeld_coefficient_mJ_per_K2_per_mol_of_atoms": 0.49, "density_g_per_cm3": 10.94, "volume_Å3_per_atom": 23.42, "magnetic_order": "ferromagnetic", "kind_of_order_is_decided_in_this_method": false, "net_moment_μB_per_formula_unit": 2.02, "formation_energy_with_spin_orbit_eV_per_atom": -2.169, "band_gap_with_spin_orbit_eV": 0.0, "states_at_fermi_level_with_spin_orbit_per_eV_per_atom": 1.06, "dimensions_of_bonding": 2, "is_polar": false, "nearest_neighbours_Å": {"U–O": 2.34, "U–Po": 3.31}, "neighbours": {"U": "4 O at 2.34 Å, 4 Po at 3.31 Å and 4 U at 3.74 Å", "Po": "4 U at 3.31 Å", "O": "4 U at 2.34 Å [OU₄ tetrahedron, angles 106 to 117°]"}, "shortest_distances_of_other_pairs_Å": {"Po–Po": 3.99}, "lowest_mixture_of_other_formulas": [{"formula": "UO2", "space_group": "Cmce", "share_of_atoms": 0.5, "formation_energy_eV_per_atom": -3.712, "structure_is_from": "our own calculations"}, {"formula": "UPo2", "space_group": "Immm", "share_of_atoms": 0.5, "formation_energy_eV_per_atom": -0.718, "structure_is_by_analogy": true}], "energy_above_that_mixture_meV_per_atom": -30}, "structure": {"origin_choice": 2, "cell": {"a": 3.986, "c": 8.846}, "sites": [["U", "2c", 0.25, 0.25, 0.1391], ["Po", "2c", 0.25, 0.25, 0.6641], ["O", "2a", 0.75, 0.25, 0]], "relaxed_in": "r²SCAN+rVV10", "before_relaxation": {"source": "a guess, made by putting other elements into another crystal's structure, with its cell estimated from like compounds, by learned potentials and a fit to DFT's volumes", "space_group": "P4/nmm", "origin_choice": 2, "cell": {"a": 3.986, "c": 8.936}, "sites": [["U", "2c", 0.25, 0.25, 0.1421], ["Po", "2c", 0.25, 0.25, 0.6688], ["O", "2a", 0.75, 0.25, 0]]}}, "notes_on_the_results": {"notes": ["Through its 4 O, U shares edges with 4 U, and corners with 4 U (U–O–U 117°). That count leaves out Po.", "The strongest bonds, judged by their lengths, form layers, and the shortest contact between those is Po–Po at 4.05 Å.", "The formation energy is relative to α-U, simple cubic Po and O₂ molecules.", "The relaxed crystal is itself among the listed phases, one built by analogy with a form of UOTe.", "Polonium and uranium have no stable isotopes, so this crystal is radioactive.", "The magnetic order is undecided, since the lowest states are too close to rank with confidence.", "It has no gap, as the valence and conduction bands overlap, by at least 0.22 eV. DFT can miss strong correlation in the 5f bands of uranium, so the real states at the Fermi level may be quite different.", "With spin–orbit coupling it has no gap, as the valence and conduction bands, of both spins together, overlap by at least 0.09 eV. Without it there is none, as they overlap by at least 0.22 eV. The two overlaps come from different k-points, so a change in them needn't all be the coupling's. Spin–orbit coupling's change in the states at the Fermi level is so large that it may come from a sharp peak in the density of states, and is then unreliable."]}, "run_times": {"relaxation_and_ground_state": ["r²SCAN+rVV10 single point, 8 runs (6 atoms): from 33 s (294 k-points, light settings) to 1.8 min (294 k-points, spin-polarised, light settings) on 4 vCPUs (Intel Xeon), summing to 11 min.", "r²SCAN+rVV10 single point, 6 runs (spin-polarised, light settings): from 38 s (12 atoms, 192 k-points) to 2.0 min (24 atoms, 96 k-points) on 16 vCPUs, summing to 6.7 min.", "r²SCAN+rVV10 relaxation, 6 runs (spin-polarised): from 1.8 min (6 atoms, 648 k-points, 4 steps) to 36 min (24 atoms, 80 k-points, 12 steps) on 16 vCPUs (Intel Xeon), summing to 65 min.", "r²SCAN+rVV10 single point with band energies, 3 runs (6 atoms, 1,024 k-points, spin-polarised): from 44 s (bands at 160 k-points) to 1.7 min (bands at 457 k-points) on 16 vCPUs, summing to 3.7 min.", "r²SCAN+rVV10 single point with density of states (6 atoms, 128 k-points, 1,024-point k-mesh for the density of states, spin-polarised): 19 s on 16 vCPUs (Intel Xeon).", "r²SCAN+rVV10+SOC single point with density of states (6 atoms, 128 k-points, 1,024-point k-mesh for the density of states): 2.0 min on 16 vCPUs (Intel Xeon).", "r²SCAN+rVV10+SOC single point with band energies (6 atoms, 128 k-points, bands at 19 k-points): 1.7 min on 16 vCPUs (Intel Xeon).", "Together these used 22 vCPU-hours."]}}